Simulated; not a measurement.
{"formula": "CsNa2Cu3As2", "space_group": "R-3m", "property": "band gap", "method": {"name": "HSE06, without phonons or spin–orbit coupling, but for the values that name the coupling", "program": "dft", "known_error": "In our tests on 80 compounds of Cu or Ag, HSE06 missed the measured gap by 0.35 eV on average, and was usually too narrow."}, "notes": ["Coordinates of k are in the reciprocal axes of the conventional cell."], "values": {"band_gap_eV": 1.11, "gap_type": "direct", "valence_top_at": "zone-boundary point k = (0, 0, 1.5)", "conduction_bottom_at": "zone-boundary point k = (0, 0, 1.5)", "least_direct_gap_eV": 1.11, "band_gap_with_spin_orbit_eV": 1.05}, "structure": {"cell": {"a": 5.262, "c": 24.19}, "sites": [["Cs", "3a", 0, 0, 0], ["Na", "6c", 0, 0, 0.4324], ["Cu", "9d", 0.5, 0, 0.5], ["As", "6c", 0, 0, 0.2412]], "relaxed_in": "r²SCAN", "starting_structure": "a calculated one, made by putting other elements into a structure from the Materials Project or the Crystallography Open Database and relaxing it with the learned potential PET-OMat"}, "ground_state": {"method": "r²SCAN", "program": "dft", "energy_above_hull_meV_per_atom": 0, "band_gap_eV": 0.56, "magnetic_order": "none"}, "notes_on_the_results": {"notes": ["The gap with spin–orbit coupling is HSE06's, less the 0.06 eV that the coupling takes from the gap in r²SCAN on this structure."]}, "run_times": {"this_property": ["HSE06 single point with band energies (8 atoms, 108 k-points, bands at 1 k-point): 12 s on 16 vCPUs (AMD EPYC).", "r²SCAN+SOC single point with band energies (8 atoms, 108 k-points, with a search for the band edges over many further k-points): 5 s on 16 vCPUs (AMD EPYC).", "Together these used 4.5 vCPU-minutes.", "Of these, the runs added for a study of the band edges with spin–orbit coupling (methods run: r²SCAN+SOC) used 80 vCPU-seconds.", "A calculation may also rest on runs that weren't added for it."]}}